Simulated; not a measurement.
{"formula": "TaVMoO6", "space_group": "P-31c", "property": "band gap", "method": {"name": "HSE06, without phonons or spin–orbit coupling", "program": "dft", "known_error": "In our tests on 44 magnetic insulators of 3d metals, HSE06 missed the measured gap, mostly an edge of absorption, by 0.7 eV on average, and was usually too wide."}, "notes": ["The least direct gap is taken within one spin.", "HSE06's band edges were sought on its k-mesh, at points where the ground state's bands lie at or near their edges, and where its own levels pointed to a narrower gap. So a place that symmetry doesn't fix is usually taken from those bands, and is only rough.", "HSE06 with spin–orbit coupling isn't set up here for magnets.", "Spin–orbit coupling, which is left out, may change this gap.", "An atomic sphere holds only a third to three quarters of a 4d or 5d ion's spin.", "Coordinates of k are in the reciprocal axes of the conventional cell.", "The remaining notes are on the crystal's structure and ground state.", "r²SCAN+U can choose the wrong magnetic order, or give one to a crystal that really has none."], "caution": "Some of these results are doubtful; see the notes after them.", "values": {"band_gap_eV": 0.71, "gap_type": "indirect", "valence_top_at": "M", "conduction_bottom_at": "Γ", "least_direct_gap_eV": 1.1, "least_direct_gap_at": "near k = (0.07, 0, 0)", "band_gap_with_spin_orbit_eV": null, "sizes_of_the_largest_moments_within_atomic_spheres_μB": {"V": 1.52, "Mo": 1.2}}, "structure": {"cell": {"a": 5.058, "c": 8.998}, "sites": [["Ta", "2c", "1/3", "2/3", 0.25], ["V", "2d", "2/3", "1/3", 0.25], ["Mo", "2b", 0, 0, 0], ["O", "12i", 0.0034, 0.335, 0.1311]], "relaxed_in": "r²SCAN+U (U = 1 eV on V and 2.7 eV on Mo)", "starting_structure": "a calculated one from the Alexandria database"}, "ground_state": {"method": "r²SCAN+U", "program": "dft", "energy_above_hull_meV_per_atom": 74, "band_gap_eV": 0.0, "band_gap_with_spin_orbit_eV": 0.0, "magnetic_order": "ferromagnetic", "kind_of_order_is_decided_in_this_method": false}, "notes_on_the_results": {"notes": ["Both edges belong to the majority spin.", "HSE06 can hold up moments and open a false gap in a compound of a 4d or 5d metal that is really a metal, as many ruthenates and molybdates are.", "The structure was relaxed as a metal's, since r²SCAN+U leaves it no gap.", "The remaining notes are on the crystal's structure and ground state.", "The magnetic order is undecided, since the lowest states are too close to rank with confidence.", "The gap depends on the order: in r²SCAN+U and on the same k-points, another state, with opposed spins and no net moment, has a gap of 0.77 eV.", "The V and Mo ions lie on a symmetry axis and, by a rough count from the net moment, may have their d level partly filled, and no run started from a Jahn–Teller distortion that alternates from ion to ion. So r²SCAN+U could have missed a gap that needs such a distortion, or an order of the orbitals or charges.", "The crystal comes out as a metal with its U, which suits insulators: a U favours moments, and an order of charges or orbitals that would open a gap can be missed."]}, "run_times": {"this_property": ["HSE06 single point with band energies, 3 runs (18 atoms, 75 k-points, spin-polarised): from 64 s (bands at 3 k-points) to 71 s (bands at 4 k-points) on 16 vCPUs (AMD EPYC), summing to 3.4 min.", "PBEsol+U single point, 5 runs (18 atoms, 18 k-points, spin-polarised): 7 to 11 s each on 4 vCPUs (AMD EPYC), summing to 46 s.", "PBEsol+U search for the lowest filling of the orbitals (18 atoms, 18 k-points, spin-polarised, light settings): 66 s on 4 vCPUs (AMD EPYC).", "Together these used 62 vCPU-minutes."]}}